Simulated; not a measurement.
{"formula": "Ta3Nb2W", "space_group": "Imma", "property": "Bader charges", "method": {"name": "r²SCAN, with Bader's analysis of the density", "program": "our DFT code", "known_error": "In our tests on over 100 crystals, our DFT code's and VASP's mean charges of an element differed by 0.01 e in the median, and by about 0.3 e at most, in perchlorates, where our DFT code's match a calculation with all the electrons."}, "notes": ["Sites are numbered by element in the order of the structure's list, and are given only where an element's atoms differ by 0.05 e or more.", "A Bader charge is not an oxidation state: in a salt it's usually smaller, and in an alloy it also counts how the atoms share the space.", "Our own script averages the atoms' charges, and gives any maximum of the density on a bond between two like atoms of a non-metal or metalloid to those atoms.", "Electrons between the atoms, as in an electride, count as an atom's unless the density has a maximum there.", "The values leave out spin–orbit coupling."], "structure": {"cell": {"a": 4.626, "b": 6.565, "c": 13.912}, "sites": [["Ta", "4a", 0, 0, 0], ["Ta", "8h", 0, 0.0076, 0.3313], ["Nb", "4e", 0, 0.25, 0.5014], ["Nb", "4e", 0, 0.25, 0.8326], ["W", "4e", 0, 0.25, 0.1662]], "relaxed_in": "r²SCAN", "starting_structure": "a calculated one from the Alexandria database"}, "values": {"mean_charges_e": {"Ta": 0.2, "Nb": 0.16, "W": -0.91}, "charges_of_unlike_sites_e": {"Ta1": 0.12, "Ta2": 0.23}, "mean_basin_volumes_Å3": {"Ta": 17.3, "Nb": 16.8, "W": 20.2}}, "ground_state": {"method": "r²SCAN", "program": "our DFT code", "energy_above_hull_meV_per_atom": 18, "magnetic_order": "none"}, "run_times": {"this_property": ["Our DFT code, r²SCAN single point with Bader charges (12 atoms, 432 k-points): 21 s on 16 vCPUs (AMD EPYC)."]}}